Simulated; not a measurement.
{"formula": "Cs2TlInF6", "space_group": "Fm-3m", "property": "effective masses", "method": {"name": "r²SCAN without spin–orbit coupling or phonons, as the bare bands' conductivity masses, averaged over each edge's carriers at 300 K", "program": "The DFT code and BoltzTraP2 26.3.1", "known_error": "In our tests against HSE06 with spin–orbit coupling, r²SCAN's mean masses were 8% off for the electrons of 12 semiconductors and 13% off for the holes of nine, which were mostly too light."}, "notes": ["The distance to the next band is the least at one k-point, among the states within 0.1 eV of the edge.", "Spin–orbit coupling on its heavy atoms can change the masses markedly.", "The remaining notes are on the crystal's structure and ground state.", "Without spin–orbit coupling, the gap in r²SCAN of a halide of Tl or Pb is typically about 10% too narrow.", "With spin–orbit coupling a gap in r²SCAN is usually too narrow, so it needn't be nearer the real one than the gap without."], "values": {"electron_mass_mₑ": 0.85, "electron_density_of_states_mass_mₑ": 2.3, "effective_density_of_conduction_states_at_300_K_per_cm3": 8.8e+19, "conduction_bottom_at": "L", "distance_to_the_next_conduction_band_eV": 1.31, "hole_mass_mₑ": 1.3, "hole_density_of_states_mass_mₑ": 3.6, "effective_density_of_valence_states_at_300_K_per_cm3": 1.7e+20, "valence_top_at": "X", "distance_to_the_next_valence_band_eV": 2.0}, "structure": {"cell": {"a": 9.457}, "sites": [["Cs", "8c", 0.25, 0.25, 0.25], ["Tl", "4a", 0, 0, 0], ["In", "4b", 0.5, 0.5, 0.5], ["F", "24e", 0.28, 0, 0]], "relaxed_in": "r²SCAN", "starting_structure": "a calculated one from the Materials Project"}, "ground_state": {"method": "r²SCAN", "program": "dft", "energy_above_hull_meV_per_atom": 0, "magnetic_order": "none"}, "run_times": {"this_property": ["r²SCAN single point with band energies, 3 runs (10 atoms, 4×4×4 k-mesh): from 5 s (bands at 16 k-points) to 14 s (bands at 96 k-points) on 4 vCPUs (AMD EPYC), summing to 25 s.", "r²SCAN single point with band energies, 3 runs (10 atoms, 4×4×4 k-mesh): from 6 s (bands at 245 k-points) to 12 s (bands at 320 k-points) on 16 vCPUs (AMD EPYC), summing to 28 s.", "BoltzTraP2, band interpolation and Boltzmann transport (10 atoms, 2 bands, 320 irreducible k-points): 7 s on 4 vCPUs (Intel Xeon).", "Together these used 9.6 vCPU-minutes."]}}